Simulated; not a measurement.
{"formula": "AuRhS2", "space_group": "R-3m", "property": "spin–orbit splittings at the band edges", "method": {"name": "r²SCAN with spin–orbit coupling", "program": "dft", "known_error": "In our tests on 11 semiconductors with no atom heavier than tellurium, r²SCAN's split-off energies were typically 5% under the measured ones (in Carrier and Wei, arXiv:cond-mat/0403409), while its gaps are usually too narrow, and its spin splittings have had only one test against measurement (Sakano et al., arXiv:1205.3005)."}, "notes": ["The bands, and so the gap, were made self-consistent with spin–orbit coupling, with no atom moved.", "The crystal has an inversion, which with time reversal keeps every level twofold, so no band's spins are split.", "Coordinates of k are in the reciprocal axes of the conventional cell."], "values": {"r²SCAN_gap_without_the_coupling_eV": 0.92, "r²SCAN_gap_with_the_coupling_eV": 0.89, "valence_top_at": "near k = (0.06, 0.06, 1.5)", "conduction_bottom_at": "near k = (0, 0.32, 0.86)", "valence_spin_splitting_meV": 0, "valence_spin_splitting_coefficient_α_eV_Å": 0, "conduction_spin_splitting_meV": 0, "conduction_spin_splitting_coefficient_α_eV_Å": 0}, "structure": {"cell": {"a": 3.548, "c": 20.897}, "sites": [["Au", "3a", 0, 0, 0], ["Rh", "3b", 0, 0, 0.5], ["S", "6c", 0, 0, 0.1099]], "relaxed_in": "r²SCAN", "starting_structure": "a calculated one from the Open Quantum Materials Database"}, "ground_state": {"method": "r²SCAN", "program": "dft", "energy_above_hull_meV_per_atom": 0, "magnetic_order": "none"}, "notes_on_the_results": {"notes": ["Without the coupling, neither edge is a threefold level that lies clear of the other bands, so no split-off energy is given.", "The remaining notes are on the crystal's structure and ground state.", "The crystal's relaxation began in space group P2_1/m with 8 atoms in the primitive cell, and ended within 0.03 Å of the higher symmetry of space group R-3m.", "At its size, the gap in r²SCAN is typically 20 to 40% too narrow, by our tests, and can be under half the real one."]}, "run_times": {"this_property": ["r²SCAN+SOC single point with band energies (4 atoms, 196 k-points, with a search for the band edges over many further k-points): 12 s on 4 vCPUs (AMD EPYC)."]}}